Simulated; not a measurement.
{"formula": "Mg2In6Ga", "space_group": "C2/m", "property": "relaxed structure and formation energy", "method": {"name": "r²SCAN", "program": "dft", "known_error": "On alloys and other crystals with few anions or none in our tests, it missed measured formation enthalpies by 0.05 eV per atom and volumes by 1.5% on average. Its competing phases and elements may have used any of our builds. Put on one zero, their energies agreed within 0.13 meV per atom in nine of ten, but about one magnetic run in fifty ended in another state."}, "notes": ["The hull is built from a list of measured and predicted phases of these elements, in the same method. Most of those were relaxed by a learned potential and then loosely by DFT, which in a few left the potential's cell as it was.", "The states at the Fermi level are averaged over about 0.1 eV.", "A label such as In1 counts that element's sites, in the structure's order.", "The formation energy is relative to hcp Mg, tetragonal In and α-Ga."], "values": {"formation_energy_eV_per_atom": -0.023, "energy_above_hull_meV_per_atom": 62, "cohesive_energy_eV_per_atom": 2.32, "band_gap_eV": 0.0, "states_at_fermi_level_per_eV_per_atom": 0.4, "unenhanced_sommerfeld_coefficient_mJ_per_K2_per_mol_of_atoms": 0.95, "density_g_per_cm3": 6.12, "volume_Å3_per_atom": 24.35, "magnetic_order": "none", "dimensions_of_bonding": 3, "is_polar": false, "nearest_neighbours_Å": {"In–Ga": 2.86, "Mg–Ga": 2.95, "In–In": 3.05, "Mg–In": 3.05}, "neighbours": {"Mg": "2 Ga at 2.95 Å, 7 In at 3.05 to 3.25 Å and 2 Mg at 3.17 Å", "In1": "8 In at 3.11 to 3.65 Å, 1 Ga at 3.22 Å and 2 Mg at 3.25 Å", "In2": "1 Ga at 2.86 Å, 6 In at 3.05 to 3.17 Å and 2 Mg at 3.15 Å", "In3": "3 Mg (1 at 3.05 and 2 at 3.22 Å) and 7 In at 3.10 to 3.29 Å", "Ga": "4 In (2 at 2.86 and 2 at 3.22 Å), 4 Mg at 2.95 Å and 2 Ga at 3.17 Å"}, "lowest_mixture_of_other_formulas": [{"formula": "Mg2In5", "space_group": "P4/mbm", "share_of_atoms": 0.389, "formation_energy_eV_per_atom": -0.096, "structure_is_by_analogy": true}, {"formula": "MgInGa", "space_group": "F-43m", "share_of_atoms": 0.333, "formation_energy_eV_per_atom": -0.144, "structure_is_from": "Alexandria"}, {"formula": "In", "share_of_atoms": 0.278}], "energy_above_that_mixture_meV_per_atom": 62}, "structure": {"cell": {"a": 16.215, "b": 3.173, "c": 9.98, "beta": 121.41}, "sites": [["Mg", "4i", 0.3587, 0, 0.7262], ["In", "4i", 0.025, 0, 0.7007], ["In", "4i", 0.1907, 0, 0.0513], ["In", "4i", 0.3425, 0, 0.4078], ["Ga", "2a", 0, 0, 0]], "relaxed_in": "r²SCAN", "before_relaxation": {"source": "a calculated one from the Alexandria database", "space_group": "C2/m", "cell": {"a": 15.81, "b": 3.189, "c": 10.644, "beta": 122.13}, "sites": [["Mg", "4i", 0.3685, 0, 0.7339], ["In", "4i", 0.0437, 0, 0.7177], ["In", "4i", 0.2063, 0, 0.0789], ["In", "4i", 0.3428, 0, 0.4275], ["Ga", "2a", 0, 0, 0]]}}, "notes_on_the_results": {"notes": ["DFT reaches this structure both by itself and after a learned potential has taken the relaxation's first steps. No distortion of lower symmetry was looked for, except any that an order of spins or orbitals brings, so the crystal may be unstable against one.", "Another structure of this formula, one from Alexandria in space group P-1, lies 13 meV per atom below the crystal. That structure has a formation energy of −0.036 eV per atom and 23.6 Å³ per atom, and is listed with 9 atoms in its primitive cell. On its own mesh of k-points, that structure's gap is zero in r²SCAN.", "No moments survive from a start with parallel spins."]}, "run_times": {"relaxation_and_ground_state": ["The learned potential PET-MAD, first guess at the structure, which DFT may not use (9 atoms): 11 s on 4 vCPUs (Intel Xeon).", "r²SCAN single point, 4 runs (9 atoms): from 11 s (144 k-points, light settings) to 20 s (48 k-points, spin-polarised) on 4 vCPUs (Intel Xeon), summing to 67 s.", "r²SCAN single point (9 atoms, 432 k-points): 7 s on 16 vCPUs (AMD EPYC).", "r²SCAN relaxation, 6 runs (9 atoms): from 9 s (81 k-points, 2 steps) to 15 s (81 k-points, 8 steps) on 16 vCPUs, summing to 78 s.", "r²SCAN single point with band energies (9 atoms, 216 k-points, bands at 309 k-points): 20 s on 16 vCPUs (Intel Xeon).", "Together these used 33 vCPU-minutes."]}}